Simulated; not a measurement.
{"material": "amorphous Si₆₇B₂₆Al₇ oxide", "family": "silicate glasses and oxynitrides", "design": {"base": "Si", "second": "B", "second_percent": 26, "third": "Al", "third_percent": 7, "fourth": null, "fourth_percent": 0, "nitrogen": 0}, "nominal_atomic_percent": {"Al": 2.47, "B": 9.17, "O": 64.73, "Si": 23.63}, "method": "The learned potential PET-MAD-S 1.6 cooled 6 melts of about 102 atoms (starting temperature 4400 to 4500 K) at 120 K/ps, with its pressure corrected to DFT's, to 45% of their starting temperature, and then to 300 K in a few ps. r²SCAN+rVV10 then relaxed each glass's atoms and volume at 0 K. Springs kept the hot anions from pairing. So fast a quench leaves more disorder than a real glass has, and the composition may really crystallise or unmix. VASP then calculated the cells in r²SCAN+rVV10 at one k-point, without spin. A cell counts as relaxed if no force is over 0.15 eV/Å. A learned potential proposes how the ions follow a strain or a field, and directions in which it slides are pinned. That can leave one cell's modulus a fifth too high. The moduli are Voigt's averages, an upper bound. Neighbours are counted within 1.32 times the cation's usual distance to its three nearest anions, and their means are over the cations. The mean bond length averages each kind of bond's median. The formation energy is from the elements' crystals and molecules, whose runs had their own cutoff and k-meshes, with no correction. The electrons' responses are plain r²SCAN's. The spectrum is of independent electrons on a finer mesh, with the empty bands raised by HSE06's shift. Tauc's line is fitted where α is 30,000 to 200,000 per cm, and no gap is given where it ends well below the cells' lowest transitions. The index is at 633 nm, from ε∞ in a finite field, with that spectrum's dispersion.", "check_against_measurements": {"summary": "Against measurements on dense films and bulk glasses of oxides and oxynitrides, this method's mean error, and its root-mean-square error in a change, were: density 1% low and 5% (45 cases); Young's modulus 18% low and 21% (29 cases); index 1% high and 3% (34 cases); dielectric constant κ 3% low and 37% (76 cases); Tauc gap 13% low and 23% (31 cases, and 1 with no value). Over amorphous materials of all sorts, they were 1% high and 2% for 50 bond lengths, and 1% high and 13% for 53 coordination numbers. No formation energy or thermal conductivity was compared.", "properties": {"density": {"bar": "met", "least_change_taken_as_resolved": "12%"}, "Young's modulus": {"bar": "missed, with an error in a change of 21% (23% among films), against a bar of 11% and 64% for predicting no change", "least_change_taken_as_resolved": "26%"}, "refractive index": {"bar": "missed, with an error in a change of 4.1% among films, against a bar of 3.5% and 19% for predicting no change", "least_change_taken_as_resolved": "7%"}, "dielectric constant κ": {"bar": "missed, with an error in a change of 37% (45% among films), against a bar of 15% and 90% for predicting no change", "least_change_taken_as_resolved": "57%"}, "Tauc gap": {"bar": "missed, with an error in a change of 23%, against a bar of 9% and 39% for predicting no change", "least_change_taken_as_resolved": "26%"}, "mean bond length": {"bar": "missed, with an error in a change of 2.7% among films, against a bar of 2% and 22% for predicting no change", "least_change_taken_as_resolved": "4%"}, "mean coordination number": {"bar": "missed, with an error in a change of 13% (15% among films), against a bar of 10% and 69% for predicting no change", "least_change_taken_as_resolved": "17%"}}}, "density_g_per_cm3": {"mean": 2.193, "standard_error": 0.03, "cells": 6}, "youngs_modulus_gpa": {"mean": 57.218, "standard_error": 1.467, "cells": 6}, "refractive_index": {"mean": 1.476, "standard_error": 0.008, "cells": 4}, "static_dielectric_constant": {"mean": 3.964, "standard_error": 0.098, "cells": 4}, "tauc_gap_ev": {"mean": 7.607, "standard_error": 0.056, "cells": 4}, "mean_coordination": {"mean": 3.736, "standard_error": 0.012, "cells": 6}, "mean_bond_length_angstrom": {"mean": 1.575, "standard_error": 0.003, "cells": 6}, "formation_energy_ev_per_atom": {"mean": -2.873, "standard_error": 0.006, "cells": 6}, "reuss_lower_bound_on_youngs_modulus_gpa": 44.82, "neighbours": {"Al": {"O": {"number": 4.0, "median_distance_angstrom": 1.739}}, "B": {"O": {"number": 2.982, "median_distance_angstrom": 1.366}}, "O": {"Al": {"number": 0.162, "median_distance_angstrom": 1.739}, "B": {"number": 0.422, "median_distance_angstrom": 1.366}, "Si": {"number": 1.455, "median_distance_angstrom": 1.617}}, "Si": {"O": {"number": 4.0, "median_distance_angstrom": 1.617}}}, "spectrum": {"note": "Near and below the gap it includes the defect states that so fast a quench leaves.", "photon_energy_ev": [6.6, 7.1, 7.6, 8.1, 8.6, 9.1, 9.6, 10.1, 10.6], "epsilon_2": [0.001, 0.007, 0.025, 0.076, 0.212, 0.419, 0.776, 1.198, 1.44]}, "notes_on_the_results": {"remarks": ["HSE06's highest filled and lowest empty levels at Γ, which may be a defect's, lie 6.66, 6.78, 6.35, 6.28 eV apart in the cells. It puts the six levels on each side of the gap 1.13 eV further apart, on average, than r²SCAN does.", "Tauc's line is fitted to the cells' mean r²SCAN spectrum of independent electrons, raised by that much, where α is 30,000 to 200,000 cm⁻¹. α first reaches 10,000 cm⁻¹ at 7.80 eV and 100,000 cm⁻¹ at 9.05 eV.", "The cells' own indices are 1.461, 1.476, 1.496, 1.469, and those cells' mean density is 2.181 g/cm³."]}, "run_times": ["melt and quench on the learned potential PET-MAD-S 1.6 (with VASP's single points, to correct its pressure), 6 runs (102 atoms): 5,952 to 9,011 s each on 4 vCPUs (AMD EPYC).", "r²SCAN+rVV10 relaxation in VASP, 6 runs (102 atoms): 217 to 801 s each on 16 vCPUs (AMD EPYC, Intel Xeon).", "r²SCAN response to a field in VASP, 4 runs (102 atoms): 615 to 1,284 s each on 16 vCPUs (AMD EPYC, Intel Xeon).", "r²SCAN response to a field in VASP (again, by damped steps, as the Born charges had missed their sum rule), 4 runs (102 atoms): 916 to 2,418 s each on 16 vCPUs (AMD EPYC, Intel Xeon).", "r²SCAN+rVV10 force constants in VASP, 4 runs (102 atoms): 387 to 730 s each on 16 vCPUs (AMD EPYC, Intel Xeon).", "r²SCAN+rVV10 elastic constants in VASP, 6 runs (102 atoms): 572 to 1,639 s each on 16 vCPUs (AMD EPYC, Intel Xeon).", "HSE06 levels in VASP, 4 runs (102 atoms): 116 to 135 s each on 16 vCPUs (Intel Xeon).", "r²SCAN optical spectrum in VASP, 4 runs (102 atoms): 394 to 820 s each on 16 vCPUs (AMD EPYC, Intel Xeon)."]}